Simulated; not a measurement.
{"formula": "Ge3N4", "space_group": "Fd-3m", "property": "the gap, split-off energies, and Rashba and valley splittings of an insulator", "method": {"name": "a study of the band edges with spin–orbit coupling, starting from the crystal as relaxed in r²SCAN", "program": "dft", "settings": {"functional": "r2SCAN"}, "run_in": "r²SCAN with spin–orbit coupling", "as_run": ["The DFT code calculated the crystal again in r²SCAN with spin–orbit coupling, self-consistently and with no atom moved."], "in_general": "The DFT code finds the band edges self-consistently with spin–orbit coupling, on the ground state's structure. A Rashba or other linear coefficient is half the slope at which the spins' branches part, from where time reversal joins them. In r²SCAN, split-off energies lie typically 5% under the measurements in Carrier and Wei (arXiv:cond-mat/0403409). One giant Rashba splitting matches Sakano's photoemission (arXiv:1205.3005). The gaps are too narrow. The DFT code gives the levels and spins. Our own scripts take their differences and slopes, and take the crystal field out of a split-off energy by Hopfield's model."}, "notes": ["The DFT code calculated the crystal again in r²SCAN with spin–orbit coupling, self-consistently and with no atom moved.", "The crystal has an inversion, which with time reversal keeps every level twofold, so no band's spins are split."], "structure": {"origin_choice": 2, "cell": {"a": 8.215}, "sites": [["Ge", "8a", 0.125, 0.125, 0.125], ["Ge", "16d", 0.5, 0.5, 0.5], ["N", "32e", 0.2581, 0.2581, 0.2581]], "relaxed_in": "r²SCAN", "starting_structure": "a calculated one from the Materials Project"}, "values": {"band_gap_with_spin–orbit_coupling_in_r²SCAN_in_eV": 2.66, "split-off_energy_of_the_valence_edge_in_r²SCAN_in_eV": null, "spin_splitting_at_the_valence_edge_in_r²SCAN_in_meV": 0, "linear_coefficient_of_the_valence_edge's_spin_splitting_in_r²SCAN_in_eV_Å": 0, "share_of_Rashba's_pattern_in_the_valence_edge's_spins_in_r²SCAN_in_%": 0, "share_of_the_valence_edge's_spins_on_one_axis_in_r²SCAN_in_%": null, "overall_share_of_the_valence_edge's_spins_on_one_axis_in_r²SCAN_in_%": null, "split-off_energy_of_the_conduction_edge_in_r²SCAN_in_eV": null, "spin_splitting_at_the_conduction_edge_in_r²SCAN_in_meV": 0, "linear_coefficient_of_the_conduction_edge's_spin_splitting_in_r²SCAN_in_eV_Å": 0, "share_of_Rashba's_pattern_in_the_conduction_edge's_spins_in_r²SCAN_in_%": 0, "share_of_the_conduction_edge's_spins_on_one_axis_in_r²SCAN_in_%": null, "overall_share_of_the_conduction_edge's_spins_on_one_axis_in_r²SCAN_in_%": null, "valley_splitting_of_the_valence_edge_in_r²SCAN_in_meV": 0}, "notes_on_the_results": {"notes": ["Band gap with the coupling: 2.66 eV, indirect, from a point near k = (0.56, 0.56, 0.01) to Γ, against 2.68 eV without it. At the conduction edge's k-point the direct gap is only 26 meV wider. Here k is in the reciprocal axes of the conventional cell.", "Without the coupling, the conduction edge at Γ is a threefold level. With it, the second pair of levels there lies 37 meV higher than the first, and the third 37 meV higher. The closest fit to one threefold level has a split-off energy of 37 meV. That doesn't count as a value, since without the coupling another level lies only 88 meV beyond it, and may be among those pairs.", "Without the coupling, the valence edge isn't a threefold level that lies clear of the other bands, so it gets no split-off energy."]}, "run_times": {"this_calculation": ["r²SCAN+SOC single point with band energies (14 atoms, 4×4×4 k-mesh, with a search for the band edges over many further k-points): 49 s on 16 vCPUs (AMD EPYC)."]}}